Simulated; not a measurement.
{"what": "Modifying a surface, as before an etch: added N, on bare W(110)", "coverage": "4 N atoms in the cell, which is 4.7 per nm², or 1/3 for each (1×1) cell of the unreconstructed face", "series": "The coverage changes, through 1, 3, 4, 6, 9 and 12 in the cell.", "method": "Plane-wave PAW DFT in our DFT code, with a smooth cutoff centred on 570 eV, a shifted 4×4 mesh, a dipole correction, and Gaussian smearing of 0.2 eV, extrapolated to zero. Slabs and gases were relaxed in r²SCAN+rVV10. RPBE and rev-vdW-DF2 are single points on the r²SCAN+rVV10 structures and lattice, and of those only rev-vdW-DF2 has dispersion. The cell keeps the untreated lattice, so a modified layer can be strained. Energies have no zero-point, thermal or spin–orbit terms, and none is a barrier. Each slab's energy had a search for lower electronic states, spin-polarised ones included. Each gas is the lowest of a few shapes, in each functional's own lowest spin, which needn't be the measured ground state.", "starting_surface": "W₆₀, over 84.8 Å². The slab was cut from the bulk crystal, with 5 atomic layers. The lowest 2 are held at the bulk's places.", "search": "Basin hopping with short anneals, on the learned potentials PET-MAD-XS and PET-MAD-S (1.6), which have no spin, tried 7,025 structures, with the added atoms on the surface, in its bonds and beneath it. The lowest structures with other added elements were also tried here, first on a learned potential. The surface's own atoms could move, but none was added or lost. A structure didn't count if a molecule had come off, if two like added atoms had bonded, if one lay among the held atoms, or if it stood over 6 Å above the starting top. DFT calculated 16 of them and relaxed 12, with PET-MAD-S choosing the optimiser's steps. DFT ranked them without spin, apart from the few that had a search for lower states, and then tried 1 of the others again with spin. The lowest in this cell needn't be the real surface's form, nor one that it can reach.", "known_errors": "This kind's check against measurements passed for structures, and missed for energies and levels. In r²SCAN+rVV10, 25 bond lengths of adatoms on metals, Si and Ge were off by a mean 1.3% (0.03 Å), and the commonest site was right in all 30 layers, though for I on Ni(100) the lowest structure was a rebuilt one, and not the measured overlayer. It overbound H, O, Cl and I on metals by a mean 12% of the bond to the free atom (0.41 eV in 14 cases, against a mark of 8%), and by 28% in the four with a halogen. On those 14, rev-vdW-DF2 erred by 12% and RPBE by 5%. They take the lowest calculated coverage, which can be below the measured one. In r²SCAN+rVV10, eight changes of a work function, ionisation energy or electron affinity were off by a mean 38% (0.51 eV, against a mark of 25%), and 11 of 12 measured signs were right. The largest error was 87% (2.6 eV), for O on diamond, where the search found a rebuilt layer that the real surface needn't have. Against nine measured enthalpies of reactions among main-group gases, the bare electronic energies were off by a mean 2% (0.16 eV) in r²SCAN+rVV10, 8% in RPBE, 5% in rev-vdW-DF2 and 2% in HSE06. Against four of tungsten's fluorides, which also lack spin–orbit coupling, r²SCAN+rVV10 overbound by a mean 7% (0.9 eV). Removal energies haven't been checked against measurements, and aren't etch rates. They can jump by several eV between coverages, with how well the hole heals. Of about 1,600 whose remaining atoms another calculation also reached, a fifth were over 10% lower with the rest in its lowest known form. RPBE's removal energies can be far below the others'. In one test each on Si, TiN and HfO₂, relaxing the slabs in RPBE at its own volume raised them by 1, 5 and 19% (up to 0.65 eV), which closed under a fifth of that difference. A second search, twice as hard and from another seed, ended over 0.05 eV a cell above or below the first in 3 of 78 plain overlayers, and in 33 of 76 rebuilt layers. Those 33 differed by a median 3% of the mean reaction energy (0.04 eV), and four by over 10%. On the same structures and one k-point, VASP differed from our DFT code by a mean 0.7% in both 173 reaction energies (0.01 eV) and 100 removal energies (0.03 eV).", "lowest_structure_in_r²SCAN+rVV10": "The added atoms lie on the surface, and break none of its back bonds.", "reaction_energies_eV (negative is downhill)": [{"reaction": "1/2 N₂(g) → N(surface)", "mean_from_the_starting_surface": {"r²SCAN+rVV10": -2.18, "RPBE": -1.56, "rev-vdW-DF2": -1.98}, "methods_on_its_sign": "they agree", "mean_from_3_to_4_in_the_cell": {"r²SCAN+rVV10": -1.89, "RPBE": -1.26, "rev-vdW-DF2": -1.73}}, {"reaction": "N(g) → N(surface)", "mean_from_the_starting_surface": {"r²SCAN+rVV10": -6.97, "RPBE": -6.61, "rev-vdW-DF2": -7.14}, "methods_on_its_sign": "they agree"}, {"reaction": "NH₃(g) → N(surface) + 3/2 H₂(g)", "mean_from_the_starting_surface": {"r²SCAN+rVV10": -1.18, "RPBE": -0.75, "rev-vdW-DF2": -1.14}, "methods_on_its_sign": "they agree"}], "taking_off_an_atom": {"about": "The energy to take one atom of the surface into the gas, alone or with ligands from within 5 Å. PET-MAD-S ranked up to 12 unlike atoms that have enough within that reach, mostly with only their own and the nearest others, and DFT relaxed what the easiest of those left behind. That had no further search, so each value is an upper bound on its reaction's energy in this cell. A lone atom was taken from a modified site. Bonds and moves are net changes, since a like atom can drop into the hole. Only these products were tried.", "from_this_surface": [{"leaves_as": "W(g)", "its_unpaired_electrons_in_r²SCAN+rVV10": 6, "energy_eV": {"r²SCAN+rVV10": 9.56, "RPBE": 8.58, "rev-vdW-DF2": 9.78}, "methods_on_the_sign": "they agree", "bonds_cut": {"W–W": 6, "W–N": 1}, "net_bonds_gained_by_the_rest": {"W–N": 1}, "atoms_tried": 3, "largest_move_of_the_rest_Å": 0.91}], "from_the_starting_surface": [{"leaves_as": "W(g)", "its_unpaired_electrons_in_r²SCAN+rVV10": 6, "energy_eV": {"r²SCAN+rVV10": 10.45, "RPBE": 9.5, "rev-vdW-DF2": 10.59}, "methods_on_the_sign": "they agree", "bonds_cut": {"W–W": 6}, "atoms_tried": 1, "largest_move_of_the_rest_Å": 0.06}]}, "the_modified_layer": {"about": "All in r²SCAN+rVV10, as means over each group. For the surface's own atoms, two numbers are the values before and after the modification. Bonds are judged by distance. A back bond joins two of the starting surface's atoms, other than H and terminal groups, and counts as broken once it's 25% longer or another atom has gone into it. ICOHP (more negative for a stronger covalent bond, and not a bond energy) and the bond order ICOBI come from our DFT code's own, still provisional projection, and compare only between bonds of the same elements. Bader's charges are left out where their basins are in doubt. Löwdin's depend on the projection, and show only trends.", "added_atoms": [{"atoms": "4 N, bonded to 3 W", "height_over_those_Å": 1.11, "Bader_charge_e": -1.36, "Löwdin_charge_e": -0.72, "N–W": {"length_Å": 2.013, "range_Å": [1.95, 2.11], "ICOHP_eV": -5.52, "ICOBI": 0.77}}], "lowest_and_highest_added_atom_over_the_starting_top_Å": [1.15, 1.15], "mean_distance_to_the_nearest_like_added_atom_Å": {"N": 3.64}, "the_surface's_atoms": [{"atoms": "12 W, bonded to 1 N of the added atoms", "rise_Å": 0.05, "Bader_charge_e": [-0.07, 0.39], "change_of_Löwdin_charge_e": 0.24, "back_bonds_an_atom": {"before": 6.0, "kept": 6.0}, "kept_back_bonds": {"to": "W", "length_Å": [2.717, 2.732], "ICOHP_eV": [-2.6, -2.33], "ICOBI": [0.621, 0.525]}}], "broken_back_bonds_in_the_cell": 0}, "levels_eV": {"work_function_before_and_after": {"r²SCAN+rVV10": [4.93, 5.24], "RPBE": [4.64, 4.96], "rev-vdW-DF2": [5.0, 5.35]}, "its_change": {"r²SCAN+rVV10": 0.3, "RPBE": 0.31, "rev-vdW-DF2": 0.35}}, "other_structures": {"others_that_r²SCAN+rVV10_relaxed_to_within_0.01_to_0.2_eV_a_cell": 5, "some_with_other_sites_or_bonds (which needn't be the next lowest)": [{"r²SCAN+rVV10_energy_above_this_one_eV_a_cell": 0.09, "added_atoms": "2 N bonded to 3 W; 1 N bonded to 2 W; 1 N bonded to 4 W. Broken bonds of the surface's own: 0."}]}, "structure": {"about": "Relaxed in r²SCAN+rVV10, in Cartesian Å, and without its 36 deepest atoms.", "cell": [[10.485, 0.0, 0.0], [-3.813, 8.088, 0.0], [0.0, 0.0, 28.0]], "added": ["N 3.12 0.88 12.03", "N 3.08 4.52 12.03", "N 8.32 4.51 12.03", "N 8.36 0.87 12.03"], "others": ["W 1.85 3.44 10.95", "W -0.90 1.95 10.95", "W 4.34 1.95 10.95", "W 7.09 3.44 10.95", "W 4.72 4.70 10.93", "W 1.48 0.69 10.93", "W -0.52 4.70 10.93", "W 6.72 0.69 10.93", "W 5.28 7.36 10.88", "W 7.59 6.12 10.88", "W 2.34 6.12 10.88", "W 0.04 7.36 10.88", "W -1.43 6.74 8.72", "W 3.81 6.74 8.72", "W 3.35 4.03 8.72", "W 8.09 1.36 8.72", "W -1.89 4.03 8.72", "W 2.85 1.36 8.72", "W 6.21 5.38 8.70", "W 10.47 0.01 8.70", "W 5.23 0.01 8.70", "W 0.97 5.38 8.70", "W 0.48 2.70 8.69", "W 5.72 2.70 8.69"]}, "run_times": ["r²SCAN+rVV10 relaxation of the starting surface in our DFT code, with other functionals' single points (60 atoms): 1,754 s on 16 vCPUs (AMD EPYC).", "r²SCAN+rVV10 relaxations of a gas in our DFT code, with other functionals' single points, 5 runs (1 to 4 atoms): 29 to 565 s each on 8 vCPUs (AMD EPYC, Intel Xeon).", "relaxations with the treatment undone, on the learned potential PET-MAD-S (1.6): 23 s on 32 vCPUs (Intel Xeon).", "r²SCAN+rVV10 relaxations of the surfaces that products leave behind, in our DFT code, with other functionals' single points, 2 runs (59 to 63 atoms): 633 to 2,192 s each on 32 vCPUs (AMD EPYC).", "basin hopping on the learned potentials PET-MAD-XS and PET-MAD-S (1.6), 2 runs (64 atoms): 498 to 625 s each on 16 vCPUs (AMD EPYC, Intel Xeon).", "r²SCAN+rVV10 relaxations of a coverage's candidates in our DFT code, with other functionals' single points, 2 runs (64 atoms): 1,659 to 5,621 s each on 32 vCPUs (AMD EPYC, Intel Xeon).", "relaxations with a learned potential, and not DFT (64 atoms): 2 s on one shared H100."]}